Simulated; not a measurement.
{"formula": "Mg6ZnAl2", "space_group": "P-62m", "property": "optical response and colour of a metal", "method": {"name": "r²SCAN", "program": "dft", "known_error": "In our tests on 21 metals, its reflectance near 633 nm missed the measured one by 4 percentage points in the median, but by 19 to 28 in copper, TiN and AuAl₂, and in an earlier test by 38 in VN."}, "notes": ["The spectrum is that of independent particles, without local fields or spin–orbit coupling. The free electrons' damping isn't calculated, but taken as 0.1 eV. The transitions between bands are smeared by 0.1 eV, and their lifetimes, which would smooth peaks and dips, are left out.", "A reflectance is a flat surface's at normal incidence, and the colour is that of its mirror reflection in daylight. They and ε are means over polarisations. The film is free-standing and has that mean ε, and the sunlight is AM1.5G. The sphere is far smaller than the wavelength, and a value for a range is a mean over photon energy.", "The lowest plasmon is taken as the first energy at which ε₁ rises through zero with an ε₂ under 2, or under 5 if that zero is sharp. The strongest peak of energy loss can lie far higher. Over 8 eV ε₁ often grazes zero, so the plasmon can be many eV wide, and another zero could have counted. Its energy hasn't been tested against measurement."], "values": {"unscreened_plasma_energy_of_free_electrons_eV": 6.61, "least_unscreened_plasma_energy_over_polarisations_eV": 5.97, "polarisation_of_plasmon_and_onset": "along c", "lowest_plasmon_eV": 12.17, "interband_onset_eV": null, "reflectance_percent": {"450 nm": 85, "550 nm": 83, "633 nm": 83, "650 nm": 83}, "permittivity_at_633_nm": {"ε1": -33, "ε2": 25}, "interband_ε2": {"0.5 eV": 85, "0.75 eV": 57, "1 eV": 50, "1.25 eV": 63, "1.5 eV": 52, "2 eV": 23, "3 eV": 6.4, "5 eV": 1.1}, "plasmonic_quality_−ε1/ε2_at_633_nm": 1.3, "colour_CIELAB": {"L*": 93, "a*": 0, "b*": -1, "C*": 1}, "sunlight_absorbed_by_an_opaque_piece_percent": 18, "daylight_through_a_10_nm_film_percent": 14, "width_of_hyperbolic_range_eV": 0.0, "absorption_of_a_small_sphere_in_water_um2_per_um3": {"400 to 700 nm": 6.0, "700 to 1350 nm": 1.8}, "mean_interband_ε2_from_800_to_2500_nm": 58}, "structure": {"cell": {"a": 8.016, "c": 3.216}, "sites": [["Mg", "3f", 0.3741, 0, 0], ["Mg", "3g", 0.7202, 0, 0.5], ["Zn", "1a", 0, 0, 0], ["Al", "2d", "1/3", "2/3", 0.5]], "relaxed_in": "r²SCAN", "starting_structure": "a calculated one from the Alexandria database"}, "ground_state": {"method": "r²SCAN", "program": "dft", "energy_above_hull_meV_per_atom": 23, "magnetic_order": "none"}, "notes_on_the_results": {"notes": ["The free electrons' plasma energy is 6.61 eV (6.0 across c and 7.7 along c). The plasmon is given for light polarised along c, where the crystal conducts best. With the transitions between bands, the lowest plasmon lies at 12.17 eV, where that polarisation's ε₁ rises through zero and ε₂, with the free electrons' part, is 0.11.", "Up to 8 eV, the mean ε₂ of the transitions between bands has a local peak of 67 at 1.3 eV. For light polarised along c, the ε₂ of the transitions between bands is already over 1 at 0.3 eV, the lowest energy that is looked at, so no onset is given. A clear window, in which it stays under 1 just above the plasmon, is looked for only where the plasmon lies under 5 eV.", "At 633 nm, depending on the polarisation, it reflects 82% across c and 85% along c, a contrast of 4 points by the unrounded values.", "The absorption of a small sphere of it in water has no strong, clear peak between 0.5 and 5 eV, but rises to 124 μm² per μm³ by 5 eV. The sphere's plasmon needs ε₁ near −3.5 and a small ε₂.", "From 1.07 eV to 1.28 eV, ε₁ is negative for one polarisation and positive for another. But to count as hyperbolic it has to be larger in size than ε₂ in both, and no such range is 0.05 eV wide. Within that stretch it comes nearest at 1.16 eV, where ε is 11 + 59i across c and −73 + 48i along c."]}, "run_times": {"this_property": ["r²SCAN single point with independent-particle optics (9 atoms, 504 k-points, 95 bands, k·p interpolation between the k-points): 78 s on 4 vCPUs (AMD EPYC)."]}}